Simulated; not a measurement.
{"formula": "Co5B2P", "space_group": "I4/mcm", "property": "vacancy", "of": {"defect": "P vacancy", "charge": 0}, "method": {"name": "r²SCAN supercell, relaxed in a fixed cell", "program": "dft", "known_error": "In 25 pure metals the vacancy's energy was 0.3 eV from the measured one on average and up to 1.1 eV off; no alloy or metallic compound was checked, and of magnetic compounds only two oxides, whose O vacancies were 0.3 and 0.9 eV too high."}, "notes": ["It is in a ferromagnetic supercell of 80 atoms that repeats every 9.9 Å.", "In the compound the chemical potential of P is at most its element's, and wherever it is lower, the vacancy costs less by as much.", "The remaining notes are on the crystal's structure and ground state.", "r²SCAN puts the magnetic metals Cr, Fe and Co too low in energy beside many of their compounds, so one that has been made can seem unstable, most of all where that element is among its competing phases.", "r²SCAN can give a metal moments that are too large, or that the real one lacks, and can choose the wrong order."], "caution": "Some of these results are doubtful; see the notes after them.", "structure": {"cell": {"a": 5.439, "c": 9.88}, "sites": [["Co", "4c", 0, 0, 0], ["Co", "16l", 0.1649, 0.6649, 0.1396], ["B", "8h", 0.3776, 0.8776, 0], ["P", "4a", 0, 0, 0.25]], "relaxed_in": "r²SCAN", "starting_structure": "a calculated one from the Materials Project"}, "values": {"formation_energy_with_its_atom_put_in_its_element_eV": 2.36, "the_same_with_no_atom_moved_eV": 2.5, "element_as": "black P (space group Cmce; measured enthalpies usually start from red P or else from white P, which lies higher)", "change_of_net_moment_muB": -0.2}, "ground_state": {"method": "r²SCAN", "program": "dft", "energy_above_hull_meV_per_atom": 62, "magnetic_order": "ferromagnetic"}, "notes_on_the_results": {"notes": ["Relaxing moves the nearest atoms: 10 Co by under 0.01 Å on average.", "A learned potential (PET-OMat) gave DFT its first guess. It finds the crystal itself ready to distort, which may be its own error, so it didn't look for other minima, and one may be lower."]}, "run_times": {"this_property": ["The learned potential PET-OMat, relaxations of a supercell with a vacancy (79 atoms, 1 defect position): 33 s on 16 vCPUs (Intel Xeon).", "r²SCAN relaxation in a fixed cell, 2 runs (3×3×3 k-mesh, spin-polarised): 1.8 min (80 atoms, 4 steps) and 2.4 min (79 atoms, 5 steps) on 16 vCPUs (Intel Xeon).", "r²SCAN single point, 3 runs (spin-polarised): from 1.7 min (79 atoms, 3×3×3 k-mesh) to 7.4 min (79 atoms, 192 k-points) on 16 vCPUs (Intel Xeon), summing to 12 min.", "r²SCAN single point (16 atoms, 135 k-points, spin-polarised): 28 s on 4 vCPUs (Intel Xeon).", "Together these used 4.4 vCPU-hours.", "Its runs, timed or not, include those on the perfect crystal, but not any shared ones behind its element's energy."]}}